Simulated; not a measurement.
{"formula": "Ag5Zn4Ga", "space_group": "P4/mmm", "property": "orbital make-up of the electronic states", "method": {"name": "r²SCAN, with Löwdin's projections of the states", "program": "our DFT code", "known_error": "In our tests on 61 crystals, our DFT code and VASP agreed within 0.05 eV on a centre and 1 point on a share nine times in ten, but another choice of orbitals often changes a share by 10 to 60% of itself, and typically moves a centre by 0.1 eV, or by 0.3 for an early metal's d and 0.7 for a metal's p."}, "notes": ["Our DFT code projects the states on free atoms' orbitals, made orthogonal by Löwdin's method, and our own script averages over energy, so counts and shares are approximate.", "A shell's centre is the mean energy of the middle 80% of its filled states, over all its element's atoms, and its marks are the means around their 10% and 90% points. Its count includes its share of the bonds, so a formally empty shell has one too.", "In our tests against measurement (in arXiv:1505.05245 and arXiv:2007.11150), r²SCAN put the d states of Zn and Cd 1.6 to 3.2 eV too high.", "Energies are from the Fermi level, and states are counted down to −12 eV, or −17 for Zn 3d, Ga 4s and Ga 4p. A shell may have gaps between its marks, so its centre is a mean and needn't be a level. Weight in a distant band can pull a mark far out, and the centre too.", "Densities of states are of both spins, and are converged to about 5%, except beside narrow peaks and in dips. Those at the Fermi level are averaged over about 0.1 eV, so beside a steep edge they take in its tail."], "caution": "Some of these results are doubtful; see the notes after them.", "values": {"filled_shells": {"Ag 4d": {"electrons_per_atom": 9.8, "centre_eV": -5.47, "lower_mark_eV": -6.9, "upper_mark_eV": -4.5}, "Zn 3d": {"electrons_per_atom": 10.0, "centre_eV": -7.89, "lower_mark_eV": -8.2, "upper_mark_eV": -7.0}, "Ga 4s": {"electrons_per_atom": 1.4, "centre_eV": -6.19, "lower_mark_eV": -9.5, "upper_mark_eV": -1.0}, "Ga 4p": {"electrons_per_atom": 2.5, "centre_eV": -3.77, "lower_mark_eV": -7.9, "upper_mark_eV": -0.7}}, "states_at_the_fermi_level_per_eV_per_atom": 0.23, "mean_states_per_eV_per_atom_in_ranges_from_the_fermi_level": {"−1.5 to 0 eV": 0.27, "−0.3 to 0 eV": 0.24, "0 to 0.3 eV": 0.21, "0 to 1.5 eV": 0.23}, "shares_at_the_fermi_level_percent": {"Ga 4p": 14, "Ag 4d": 8, "Ga 4s": 5, "Zn 3d": 1, "the rest": 72}, "states_at_the_fermi_level_per_eV_per_atom_of_its_element": {"Ag 4d": 0.036, "Zn 3d": 0.004, "Ga 4s": 0.12, "Ga 4p": 0.32}}, "structure": {"cell": {"a": 3.147, "c": 15.932}, "sites": [["Ag", "1a", 0, 0, 0], ["Ag", "2g", 0, 0, 0.1967], ["Ag", "2g", 0, 0, 0.3927], ["Zn", "2h", 0.5, 0.5, 0.0979], ["Zn", "2h", 0.5, 0.5, 0.2935], ["Ga", "1d", 0.5, 0.5, 0.5]], "relaxed_in": "r²SCAN", "starting_structure": "a calculated one from the Alexandria database"}, "ground_state": {"method": "r²SCAN", "program": "our DFT code", "energy_above_hull_meV_per_atom": 38, "magnetic_order": "none"}, "notes_on_the_results": {"notes": ["Within 1.5 eV of the Fermi level the density of states, per eV and atom and averaged over about 0.1 eV, is highest (0.30) at the lower end of that range. Within 1.5 eV of the Fermi level it is lowest (0.20) at +0.85 eV.", "The rest of the states lies in shells that aren't named, such as most elements' outer s, or in no orbital, as between the atoms. At the Fermi level it is so large that the named shells are a poor description. Most metals' empty p shells aren't projected on, so their neighbours' counts and shares take in part of that weight."]}, "run_times": {"this_property": ["Our DFT code, r²SCAN single point with density of states (10 atoms, 363 k-points, 2,205-point k-mesh for the density of states): 20 s on 16 vCPUs (AMD EPYC)."]}}